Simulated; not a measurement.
{"formula": "Zr4CuC2", "space_group": "Cmcm", "property": "Bader charges", "method": {"name": "r²SCAN, with Bader's analysis of the density", "program": "our DFT code", "known_error": "In our tests on over 100 crystals, our DFT code's and VASP's mean charges of an element differed by 0.01 e in the median, and by about 0.3 e at most, in perchlorates, where our DFT code's match a calculation with all the electrons."}, "notes": ["Sites are numbered by element in the order of the structure's list, and are given only where an element's atoms differ by 0.05 e or more.", "A Bader charge is not an oxidation state: in a salt it's usually smaller, and in an alloy it also counts how the atoms share the space.", "Our own script averages the atoms' charges, and gives any maximum of the density on a bond between two like atoms of a non-metal or metalloid to those atoms.", "Electrons between the atoms, as in an electride, count as an atom's unless the density has a maximum there."], "values": {"mean_charges_e": {"Zr": 1.55, "Cu": -1.83, "C": -2.18}, "charges_of_unlike_sites_e": {"Zr1": 1.77, "Zr2": 1.23, "Zr3": 1.6}, "mean_basin_volumes_Å3": {"Zr": 14.7, "Cu": 23.1, "C": 15.4}}, "structure": {"cell": {"a": 3.384, "b": 11.214, "c": 11.868}, "sites": [["Zr", "4a", 0, 0, 0], ["Zr", "4c", 0, 0.4337, 0.25], ["Zr", "8f", 0, 0.2645, 0.6091], ["Cu", "4c", 0, 0.1131, 0.25], ["C", "8f", 0, 0.3636, 0.0599]], "relaxed_in": "r²SCAN", "starting_structure": "a calculated one from the Alexandria database"}, "ground_state": {"method": "r²SCAN", "program": "our DFT code", "energy_above_hull_meV_per_atom": 36, "magnetic_order": "none"}, "run_times": {"this_property": ["Our DFT code, r²SCAN single point with Bader charges (14 atoms, 450 k-points): 12 s on 16 vCPUs (AMD EPYC)."]}}